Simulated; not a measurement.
{"formula": "LaY6Sc", "space_group": "P4/mmm", "property": "plasma frequency and Fermi velocity", "method": {"name": "r²SCAN", "program": "The DFT code and BoltzTraP2 26.3.1", "known_error": "In our tests on 28 metals, its plasma frequencies missed the measured ones by 13% in the median and were mostly too high, most of all in the magnets Fe and FeSn, at 1.7 and 2.6 times the measured."}, "notes": ["BoltzTraP2 interpolated the bands from 1937 irreducible k-points. The sums over the Fermi surface are at 300 K, without spin–orbit coupling. The plasma frequency is Drude's, unscreened. All electrons are taken to have one mean free path λ, which isn't calculated. Correlations that make electrons heavier are left out.", "These are the figures of the magnetic order that is given, and can change much with that order.", "The remaining notes are on the crystal's structure and ground state.", "r²SCAN can give a metal moments that are too large, or that the real one lacks, and can choose the wrong order."], "structure": {"cell": {"a": 5.229, "c": 9.687}, "sites": [["La", "1a", 0, 0, 0], ["Y", "1c", 0.5, 0.5, 0], ["Y", "1d", 0.5, 0.5, 0.5], ["Y", "4i", 0, 0.5, 0.2556], ["Sc", "1b", 0, 0, 0.5]], "relaxed_in": "r²SCAN", "starting_structure": "a calculated one from the Alexandria database"}, "values": {"plasma_frequency_eV": 2.29, "rms_fermi_velocity_1e5_m_per_s": 2.36, "resistivity_times_mean_free_path_1e-16_ohm_m2": 24.4, "lowest_plasma_frequency_eV": 0.89, "highest_plasma_frequency_eV": 2.74, "resistivity_times_mean_free_path_along_best_axis_1e-16_ohm_m2": 17.2, "resistivity_times_mean_free_path_along_worst_axis_1e-16_ohm_m2": 154}, "ground_state": {"method": "r²SCAN", "program": "dft", "energy_above_hull_meV_per_atom": 66, "magnetic_order": "antiferromagnetic"}, "notes_on_the_results": {"notes": ["The plasma frequency is 2.74 eV in the ab plane and 0.89 along c, with a root mean square of 2.29. On their own k-mesh, these sums have 1.20 states per eV and atom at the Fermi level.", "The resistivity times λ is 17.2 × 10⁻¹⁶ Ω m² in the ab plane and 154 along c, with a harmonic mean of 24.4."]}, "run_times": {"this_property": ["r²SCAN single point with band energies, 14 runs (16 atoms, 196 k-points, spin-polarised): from 45 s (bands at 30 k-points) to 2.6 min (bands at 646 k-points) on 16 vCPUs, summing to 25 min.", "BoltzTraP2, band interpolation and Boltzmann transport, 6 runs (16 atoms): from 4 s (26 bands, 30 irreducible k-points) to 43 s (28 bands, 1,937 irreducible k-points) on 4 vCPUs (AMD EPYC), summing to 75 s.", "Together these used 6.7 vCPU-hours."]}}